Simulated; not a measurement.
{"formula": "K3Mn2Cl7", "space_group": "I4/mmm", "property": "altermagnetism and spin splitting", "method": {"name": "r²SCAN+U+rVV10 (U = 1.7 eV on Mn)", "program": "dft", "known_error": "Its classing of a given order agreed with a second analysis for all 137 antiferromagnets in our tests, so it is as sure as the calculated order and structure."}, "notes": ["The remaining notes are on the crystal's structure and ground state.", "In our tests on five chlorides and bromides, the gap in r²SCAN with a U was up to 1.5 eV too narrow.", "r²SCAN+U+rVV10 can choose the wrong magnetic order, or give one to a crystal that really has none."], "values": {"is_altermagnet": false, "largest_spin_moment_within_a_sphere_μB": 4.42}, "structure": {"cell": {"a": 4.997, "c": 25.327}, "sites": [["K", "2a", 0, 0, 0], ["K", "4e", 0, 0, 0.1807], ["Mn", "4e", 0, 0, 0.399], ["Cl", "2b", 0, 0, 0.5], ["Cl", "4e", 0, 0, 0.3014], ["Cl", "8g", 0, 0.5, 0.0964]], "relaxed_in": "r²SCAN+U+rVV10 (U = 1.7 eV on Mn)", "starting_structure": "a calculated one from the Materials Project"}, "ground_state": {"method": "r²SCAN+U+rVV10", "program": "dft", "energy_above_hull_meV_per_atom": 19, "magnetic_order": "antiferromagnetic"}, "notes_on_the_results": {"notes": ["In the calculated order, spins are opposed in all of the Mn–Mn pairs at 5.00 Å and in all at 5.11 Å. The real crystal's pattern can be another.", "It isn't an altermagnet, since a translation takes one spin's atoms to the other's, which makes the two spins' bands the same at every k-point. None of the orders that were searched is one."]}}